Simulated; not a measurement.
{"formula": "CrP2O7", "space_group": "P2_1/c", "property": "magnetic ground state among collinear orders", "method": {"name": "r²SCAN+U (U = 1 eV on Cr)", "program": "dft", "known_error": "On oxides and halides with a U in our tests, it told rightly whether a magnet has a net moment or is an antiferromagnet in 158 of 184, missed measured ordered moments by 0.3 μB on average, and gave an order to 10 of 11 that really have none. Its competing phases and elements may have used any of our builds. Put on one zero, their energies agreed within 0.13 meV per atom in nine of ten, but about one magnetic run in fifty ended in another state."}, "notes": ["The moments are spins alone, and a site's is that within a sphere whose radius is about 0.4 of its atom's shortest bond.", "A label such as O1 counts that element's sites, in the structure's order."], "caution": "Some of these results are doubtful; see the notes after them.", "values": {"magnetic_order": "ferromagnetic", "kind_of_order_is_decided_in_this_method": true, "net_moment_μB_per_formula_unit": 2.0, "magnetisation_T": 0.19, "site_moments_μB": {"Cr": 1.75, "O1": -0.05, "O5": -0.04}, "list_of_orders": [{"order": "parallel spins", "energy_meV_per_magnetic_atom": 0}, {"order": "spins opposed in none of the Cr–Cr pairs at 4.64 Å, none at 4.87 Å and 1/4 at 5.09 Å", "energy_meV_per_magnetic_atom": 3.2}, {"order": "spins opposed in none of the Cr–Cr pairs at 4.64 Å, all at 4.87 Å and none at 5.09 Å", "energy_meV_per_magnetic_atom": 5.3}, {"order": "spins opposed in none of the Cr–Cr pairs at 4.64 Å, none at 4.87 Å and half at 5.09 Å", "energy_meV_per_magnetic_atom": 6.4}, {"order": "spins opposed in all of the Cr–Cr pairs at 4.64 Å, none at 4.87 Å and none at 5.09 Å", "energy_meV_per_magnetic_atom": 10.4}]}, "structure": {"cell": {"a": 7.091, "b": 7.97, "c": 9.205, "beta": 110.29}, "sites": [["Cr", "4e", 0.2242, 0.0078, 0.2529], ["P", "4e", 0.1756, 0.7005, 0.4484], ["P", "4e", 0.4234, 0.2375, 0.5564], ["O", "4e", 0.0389, 0.5791, 0.3295], ["O", "4e", 0.1402, 0.6182, 0.8991], ["O", "4e", 0.1687, 0.676, 0.6103], ["O", "4e", 0.2908, 0.1464, 0.1054], ["O", "4e", 0.3091, 0.1845, 0.3894], ["O", "4e", 0.3936, 0.6498, 0.4504], ["O", "4e", 0.4907, 0.5884, 0.8382]], "relaxed_in": "r²SCAN+U (U = 1 eV on Cr)", "starting_structure": "a calculated one from the Materials Project"}, "ground_state": {"method": "r²SCAN+U", "program": "dft", "energy_above_hull_meV_per_atom": 23}, "notes_on_the_results": {"notes": ["By their coarse meshes of k-points, the list's energies can be several meV off.", "This is the lowest state found from 14 collinear starts. The list's distances and energies, per Cr, are from rougher runs with fewer k-points, on the structure relaxed from parallel spins. With the full k-points, and relaxed only where that promised a gain, the best other state of short period (spins opposed in none of the pairs at 4.64 Å, all at 4.87 Å and none at 5.09 Å) lies 5.3 meV per Cr higher. An order that turns over less often, as with two layers up and two down, or unevenly, as with one spin in four, lies closer to parallel spins, at +3.2 meV per Cr with the full k-points, but isn't counted as the best other state. The list leaves out further states, from +10.3 up.", "The electrons with a U may settle in several states, and this is the lowest that a search found in this cell.", "In our tests on oxides of tetravalent or pentavalent Cr, so narrow a gap in r²SCAN with a U was typically a quarter of HSE06's. So it may be several times too narrow, though the only one that we could set against measurement was too wide."]}}